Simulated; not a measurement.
{"formula": "C10H16", "space_group": "P-42_1c", "property": "effective masses", "method": {"name": "r²SCAN+rVV10 without spin–orbit coupling or phonons, as the bare bands' conductivity masses, averaged over each edge's carriers at 300 K", "program": "The DFT code and BoltzTraP2 26.3.1"}, "notes": ["A carrier's mass is the harmonic mean over directions.", "The distance to the next band is the least at one k-point, among the states within 0.1 eV of the edge.", "The remaining notes are on the crystal's structure and ground state.", "In a crystal of molecules, the gap in r²SCAN+rVV10 was typically 35 to 45% narrower than by G₀W₀ in our tests."], "caution": "Some of these results are doubtful; see the notes after them.", "structure": {"cell": {"a": 6.528, "c": 8.593}, "sites": [["C", "4c", 0, 0, 0.2059], ["C", "8e", 0.0326, 0.1891, 0.1032], ["C", "8e", 0.1557, 0.7782, 0.9992], ["H", "8e", 0.023, 0.133, 0.7183], ["H", "8e", 0.0554, 0.3246, 0.1767], ["H", "8e", 0.1334, 0.6422, 0.926], ["H", "8e", 0.2084, 0.2501, 0.4292]], "relaxed_in": "r²SCAN+rVV10", "starting_structure": "a measured one from the Crystallography Open Database"}, "values": {"electron_mass_mₑ": 0.56, "electron_density_of_states_mass_mₑ": 0.55, "effective_density_of_conduction_states_at_300_K_per_cm3": 1e+19, "conduction_bottom_at": "Γ", "distance_to_the_next_conduction_band_eV": 1.36, "hole_mass_mₑ": 3.2, "hole_masses_by_direction_mₑ": {"in the ab plane": 2.5, "along c": 7.3}, "hole_density_of_states_mass_mₑ": 4.6, "effective_density_of_valence_states_at_300_K_per_cm3": 2.5e+20, "valence_top_at": "Γ", "distance_to_the_next_valence_band_eV": 0.0}, "ground_state": {"method": "r²SCAN+rVV10", "program": "dft", "energy_above_hull_meV_per_atom": 47, "magnetic_order": "none"}, "notes_on_the_results": {"notes": ["Two bands meet at the valence top, to within 5 meV."], "on_the_method": {"known_error": "We have no test on crystals of molecules or on bands as narrow as its holes', whose masses depend strongly on the functional, and whose real carriers often hop as small polarons."}}, "run_times": {"this_property": ["r²SCAN+rVV10 single point with band energies, 6 runs (52 atoms, 36 k-points): from 6 s (bands at 1 k-point) to 38 s (bands at 320 k-points) on 16 vCPUs (AMD EPYC), summing to 2.3 min.", "BoltzTraP2, band interpolation and Boltzmann transport (52 atoms, 7 bands, 259 irreducible k-points): 4 s on 4 vCPUs (AMD EPYC).", "Together these used 37 vCPU-minutes."]}}